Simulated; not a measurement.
{"material": "amorphous SiO₂/largely crystalline HfO₂ with an oxide layer of Be, at 3.6×10¹⁴ cations/cm²", "family": "thinner and thicker dipole layers between amorphous silica and largely crystalline hafnia", "design": {"dopant": "Be", "codopant": null, "share": 50, "cations": 4}, "added_cations_1e14_per_cm2": {"Be": 3.63}, "method": "Learned potentials made this structure. NEP89 quenched the two films, and PET-MAD relaxed them, and then, with every mass set to 25 u, melted the middle of the stack at 5000 K, held it at 3200 K for 4.5 ps, cooled it to 1400 K in 9 ps and then to 100 K, and relaxed it. r²SCAN at 500 eV (PAW, Γ point, dipole correction) then relaxed it for up to 12 steps, towards 0.12 eV/Å. Atoms tagged 0 stayed where the potentials put them, and those tagged 2 moved as one body. The undoped stacks' and crystalline oxides' values were calculated beforehand in the DFT code, with the same PAW files. A threshold shift is the vacuum step of a blank, which is the same stack with a layer of HfO₂, less this stack's. The blank's layer has as many cations as this one. What HSE06 adds to the blank is taken from a blank with eight. No cell was tested for whether bonds still join the silica to the hafnia.", "check_against_measurements": "At this dose the method failed its check. With La, Al and Y, mean shifts from the blank were 0.165 V off, where predicting no shift gives 0.166, though the three came out in the measured order. From the stack with no layer, which wasn't the check's zero, they were 0.05 V off. The measured values were interpolated or scaled from other doses, and the other elements and quantities are unchecked at this one. No measured shift was compared for Be.", "limits": "There is no silicon channel, gate metal or fixed charge, and the layer was put at the interface by hand. The potentials have no explicit long-range electrostatics. PET-MAD's energies favour large dipoles more than r²SCAN's do, so it probably exaggerates differences between layers. The slab's free faces can set its gap. The melt's height is fixed by an assumed volume for each oxide, which the added thickness mostly repeats.", "note": "This is one small glass. Its step scatters from glass to glass by 0.6 to 1.2 V, depending on the layer, so only the mean of many is a prediction. A state's shares are as the DFT code divides it among the atoms, and another division would give other shares.", "zero_of_the_shifts": "The blank only adds HfO₂ to HfO₂, which should shift nothing, yet its vacuum step lies 0.21 ± 0.05 V from that of the stack with no layer, for an unknown cause. So the zero of these shifts is unsure by about that much, and those from the blank were mostly more negative than the measured ones.", "threshold_shift_of_all_cells_V": {"mean": 0.007, "standard_error": 0.064, "cells": 128, "mean_from_the_stack_with_no_layer": 0.22}, "r2SCAN": {"vacuum_step_hafnia_less_silica_eV": -3.064, "slab_gap_eV": 3.37, "highest_filled_state_shares": {"Si": 0.03, "O": 0.96, "Hf": 0.0, "Be": 0.01}, "lowest_empty_state_shares": {"Si": 0.0, "O": 0.39, "Hf": 0.61, "Be": 0.0}, "threshold_shift_V": 1.201, "largest_force_left_eV_per_angstrom": 0.152, "dopants": {"Be": {"effective_coordination_number": 2.7, "oxygen_bond_angstrom": 1.511, "share_of_its_oxygens_on_Si": 0.67, "share_of_its_oxygens_on_Hf": 0.33}}, "Si_O_Si_bridges": 38, "oxygens_on_one_Si": 20, "O_O_bonds": 0}, "structure_from_the_learned_potentials": {"cell_angstrom": [10.5, 10.5, 27.0], "elements": "Si O Si O O O O O O Si O O O O Si Si O Si O Si O O O O Si O Si Si O O Si O O Si Si Si O O O Si O Si O O O Si Si Si Si O O O O O O O O O O O Si Si O O Si O O Si O O O O Hf O O O O O O O O O O O Hf Hf Hf O Hf O O O O O Hf Hf O O Hf O Hf O O O Hf O O O O Hf Hf O O Hf O O O O Hf Hf O O Hf Hf O O Hf O O Hf O O O Hf Hf O O O Hf O Hf O Hf O O O Be Be Be Be O O", "tags": "11101010110010101110000110000110000010011010110111100110111000100001110011112122211211121222111221212222121122212221211121121112211112211221222211111111", "positions_angstrom": [[6.394, 9.347, 10.847], [0.091, 1.22, 10.573], [6.606, 7.673, 13.505], [9.895, 1.526, 6.148], [6.403, 2.634, 12.466], [2.95, 8.216, 5.426], [5.42, 6.611, 13.589], [3.954, 6.67, 8.851], [10.431, 0.342, 13.246], [10.401, 1.556, 12.174], [7.539, 0.433, 5.38], [5.524, 9.154, 5.351], [1.288, 7.856, 11.568], [8.316, 4.594, 7.792], [9.37, 7.239, 14.544], [4.426, 3.384, 8.674], [10.006, 3.697, 16.647], [6.954, 5.299, 8.476], [2.24, 2.521, 10.252], [0.412, 2.685, 6.691], [1.203, 8.597, 7.338], [1.874, 0.763, 8.316], [1.94, 2.366, 6.275], [7.373, 5.515, 10.017], [1.435, 7.641, 13.147], [10.326, 4.081, 6.126], [7.068, 9.426, 5.821], [8.041, 10.284, 8.421], [0.317, 2.795, 8.32], [6.34, 6.732, 7.878], [4.815, 4.785, 16.886], [9.375, 7.399, 7.372], [2.1, 6.208, 6.92], [9.219, 7.242, 5.754], [4.06, 9.236, 6.081], [2.875, 1.327, 7.126], [1.256, 2.383, 12.685], [3.12, 4.274, 8.346], [8.546, 5.795, 5.429], [7.702, 2.339, 13.413], [6.928, 8.41, 12.103], [1.636, 7.568, 6.148], [1.623, 8.912, 14.08], [5.764, 4.244, 8.321], [4.266, 4.204, 12.324], [4.968, 2.869, 11.751], [8.265, 1.59, 6.257], [5.125, 7.705, 8.477], [0.561, 6.901, 10.486], [4.912, 2.918, 10.161], [7.622, 10.016, 9.961], [0.289, 7.352, 5.221], [3.415, 0.221, 6.082], [9.972, 5.9, 11.101], [5.628, 8.348, 9.849], [9.588, 9.929, 8.085], [9.027, 2.388, 12.443], [5.453, 10.47, 11.423], [7.968, 6.831, 13.881], [7.849, 1.303, 7.836], [10.303, 8.498, 8.135], [2.657, 5.803, 8.395], [1.538, 6.046, 9.53], [7.112, 9.356, 7.453], [8.732, 4.411, 6.248], [4.313, 8.902, 7.632], [8.168, 8.371, 5.22], [1.111, 1.812, 9.378], [2.624, 9.888, 16.466], [10.307, 8.044, 9.644], [4.19, 2.051, 7.772], [7.878, 3.098, 5.755], [6.073, 1.699, 17.719], [1.689, 4.218, 14.511], [4.118, 10.114, 13.772], [0.513, 8.697, 17.655], [0.79, 4.292, 21.779], [4.25, 0.8, 18.155], [4.292, 4.292, 21.779], [0.791, 9.541, 21.78], [9.543, 1.883, 19.77], [5.933, 0.366, 16.191], [6.399, 8.742, 14.76], [7.791, 9.54, 21.779], [0.672, 10.343, 14.993], [3.889, 5.393, 13.79], [6.233, 7.177, 17.668], [4.293, 9.541, 21.779], [2.387, 8.041, 17.587], [6.042, 9.858, 19.96], [6.04, 1.885, 19.77], [9.543, 9.858, 19.959], [9.398, 8.798, 15.029], [9.465, 6.263, 15.894], [1.378, 4.872, 16.359], [2.541, 8.39, 21.35], [4.288, 7.101, 21.717], [3.746, 4.927, 15.726], [9.542, 3.141, 21.352], [7.657, 3.052, 17.41], [4.292, 5.726, 20.249], [7.794, 4.292, 21.78], [7.794, 7.099, 21.72], [4.293, 1.851, 21.726], [9.606, 7.333, 17.732], [2.541, 4.61, 19.961], [7.93, 5.93, 18.126], [2.213, 3.47, 17.409], [9.543, 4.605, 19.957], [6.042, 3.141, 21.353], [9.543, 8.39, 21.351], [7.845, 0.64, 18.086], [0.792, 7.099, 21.724], [4.293, 0.479, 20.254], [2.536, 7.136, 19.766], [4.484, 5.766, 18.136], [0.793, 1.85, 21.725], [4.574, 8.198, 17.087], [8.158, 4.538, 16.194], [4.499, 9.635, 15.538], [2.544, 1.888, 19.771], [0.748, 0.972, 18.13], [9.475, 1.94, 17.626], [2.542, 3.143, 21.354], [7.601, 0.907, 14.175], [9.536, 0.651, 16.079], [2.48, 1.561, 17.42], [6.043, 4.608, 19.961], [6.043, 7.134, 19.768], [7.816, 10.093, 15.667], [6.213, 5.522, 16.336], [0.591, 5.952, 18.132], [1.7, 1.592, 15.334], [7.793, 0.476, 20.252], [0.791, 5.728, 20.25], [4.986, 3.23, 17.161], [2.081, 6.805, 16.207], [7.792, 1.849, 21.722], [0.793, 0.478, 20.253], [0.113, 6.839, 13.657], [7.794, 5.725, 20.25], [9.545, 7.134, 19.768], [6.042, 8.391, 21.35], [2.543, 9.862, 19.962], [3.848, 1.76, 12.263], [2.705, 6.713, 13.239], [4.455, 0.31, 12.475], [1.557, 2.745, 14.22], [8.649, 5.624, 10.64], [2.474, 2.284, 11.704], [7.752, 8.419, 17.217], [7.817, 3.552, 14.534]]}, "structure_after_r2SCAN": {"cell_angstrom": [10.5, 10.5, 27.0], "elements": "Si O Si O O O O O O Si O O O O Si Si O Si O Si O O O O Si O Si Si O O Si O O Si Si Si O O O Si O Si O O O Si Si Si Si O O O O O O O O O O O Si Si O O Si O O Si O O O O Hf O O O O O O O O O O O Hf Hf Hf O Hf O O O O O Hf Hf O O Hf O Hf O O O Hf O O O O Hf Hf O O Hf O O O O Hf Hf O O Hf Hf O O Hf O O Hf O O O Hf Hf O O O Hf O Hf O Hf O O O Be Be Be Be O O", "tags": "11101010110010101110000110000110000010011010110111100110111000100001110011112122211211121222111221212222121122212221211121121112211112211221222211111111", "positions_angstrom": [[6.4, 9.362, 10.801], [0.242, 1.105, 10.571], [6.747, 7.696, 13.45], [9.895, 1.526, 6.148], [6.649, 2.478, 12.32], [2.95, 8.216, 5.426], [5.433, 6.812, 13.65], [3.954, 6.67, 8.851], [10.732, 0.201, 13.266], [10.624, 1.393, 12.178], [7.539, 0.433, 5.38], [5.524, 9.154, 5.351], [1.208, 7.949, 11.517], [8.316, 4.594, 7.792], [9.516, 7.197, 14.379], [4.426, 3.384, 8.674], [10.329, 3.726, 16.477], [6.954, 5.3, 8.468], [2.301, 2.544, 10.2], [0.412, 2.685, 6.691], [1.203, 8.597, 7.338], [1.874, 0.763, 8.316], [1.94, 2.366, 6.275], [7.367, 5.513, 10.017], [1.592, 7.537, 13.006], [10.326, 4.081, 6.126], [7.068, 9.426, 5.821], [8.041, 10.284, 8.421], [0.317, 2.795, 8.32], [6.342, 6.728, 7.862], [5.143, 4.757, 16.723], [9.375, 7.399, 7.372], [2.1, 6.208, 6.92], [9.219, 7.242, 5.754], [4.06, 9.236, 6.081], [2.875, 1.327, 7.126], [1.448, 2.279, 12.643], [3.12, 4.274, 8.346], [8.546, 5.795, 5.429], [7.921, 2.266, 13.304], [6.988, 8.478, 12.074], [1.636, 7.568, 6.148], [1.929, 8.726, 14.02], [5.764, 4.244, 8.321], [4.791, 4.288, 12.37], [5.198, 2.877, 11.715], [8.265, 1.59, 6.257], [5.127, 7.697, 8.464], [0.534, 6.908, 10.464], [4.953, 2.913, 10.151], [7.636, 10.037, 9.961], [0.289, 7.352, 5.221], [3.415, 0.221, 6.082], [9.98, 5.888, 11.116], [5.649, 8.325, 9.841], [9.588, 9.929, 8.085], [9.277, 2.267, 12.421], [5.427, 10.478, 11.345], [8.11, 6.795, 13.702], [7.849, 1.303, 7.836], [10.303, 8.498, 8.135], [2.657, 5.803, 8.395], [1.539, 6.062, 9.533], [7.112, 9.356, 7.453], [8.732, 4.411, 6.248], [4.313, 8.902, 7.632], [8.168, 8.371, 5.22], [1.147, 1.814, 9.36], [2.927, 9.836, 16.373], [10.234, 8.016, 9.632], [4.19, 2.051, 7.772], [7.878, 3.098, 5.755], [6.403, 1.69, 17.572], [2.043, 4.116, 14.366], [4.322, 10.224, 13.783], [0.751, 8.687, 17.051], [1.129, 4.32, 21.621], [4.578, 0.797, 18.021], [4.63, 4.32, 21.621], [1.13, 9.569, 21.622], [9.882, 1.911, 19.612], [6.23, 0.324, 16.116], [6.681, 8.709, 14.764], [8.13, 9.568, 21.621], [1.019, 10.154, 15.014], [4.01, 5.424, 13.672], [6.517, 7.174, 17.51], [4.632, 9.568, 21.621], [2.613, 7.879, 17.355], [6.381, 9.886, 19.802], [6.379, 1.913, 19.612], [9.882, 9.885, 19.801], [9.562, 8.754, 14.84], [9.59, 6.28, 15.775], [1.717, 4.794, 16.183], [2.88, 8.418, 21.192], [4.627, 7.128, 21.559], [4.057, 4.843, 15.59], [9.881, 3.169, 21.194], [8.002, 3.034, 17.268], [4.631, 5.753, 20.091], [8.133, 4.319, 21.622], [8.133, 7.127, 21.562], [4.632, 1.879, 21.568], [9.846, 7.365, 17.549], [2.88, 4.638, 19.803], [8.23, 5.933, 18.0], [2.511, 3.43, 17.285], [9.882, 4.633, 19.799], [6.381, 3.168, 21.195], [9.882, 8.418, 21.193], [8.191, 0.646, 17.943], [1.131, 7.127, 21.566], [4.632, 0.506, 20.096], [2.875, 7.164, 19.608], [4.816, 5.72, 17.99], [1.132, 1.878, 21.567], [4.809, 8.128, 17.011], [8.432, 4.501, 16.019], [4.811, 9.591, 15.458], [2.882, 1.916, 19.614], [1.073, 0.928, 17.995], [9.821, 1.934, 17.454], [2.881, 3.17, 21.196], [7.823, 0.867, 14.112], [9.854, 0.637, 15.952], [2.803, 1.512, 17.267], [6.382, 4.636, 19.804], [6.382, 7.162, 19.61], [8.125, 10.094, 15.579], [6.53, 5.509, 16.185], [1.044, 6.129, 17.936], [1.995, 1.506, 15.262], [8.132, 0.503, 20.094], [1.13, 5.755, 20.092], [5.332, 3.211, 17.016], [2.489, 6.706, 15.896], [8.131, 1.877, 21.564], [1.132, 0.506, 20.095], [0.318, 6.721, 13.63], [8.133, 5.753, 20.092], [9.884, 7.161, 19.61], [6.381, 8.418, 21.192], [2.882, 9.89, 19.804], [3.998, 1.881, 12.286], [2.75, 6.487, 12.769], [4.547, 0.395, 12.457], [1.858, 2.617, 14.126], [8.662, 5.621, 10.613], [2.62, 2.282, 11.621], [8.052, 8.434, 17.176], [8.024, 3.507, 14.398]]}, "run_times": ["melt and quench of 2 cells with the learned potential PET-MAD, 64 runs (152 atoms): 2,042 to 4,110 s each on 4 vCPUs (AMD EPYC, Intel Xeon).", "r²SCAN relaxation, 128 runs (152 atoms): 95 to 919 s each on 16 vCPUs (AMD EPYC, Intel Xeon).", "HSE06 single point, 4 runs (152 atoms): 384 to 696 s each on 16 vCPUs (AMD EPYC, Intel Xeon)."]}